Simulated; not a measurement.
{"material": "amorphous Zr₀.₇Tb₀.₃O₁.₁₃N₀.₄₈ on GaN", "family": "amorphous insulators on GaN and silicon carbide", "design": {"channel": "GaN", "host": "Zr", "guest": "Tb", "share": 0.3, "nitrogen": 0.3}, "what": "band alignment of amorphous Zr₀.₇Tb₀.₃O₁.₁₃N₀.₄₈ on GaN(0001)", "method": "The line-up is the mean of 10 stacks in r²SCAN, and the insulator's edges are the median of 6 vibrating cells in dielectric-dependent PBE0. All were quenched with the learned potential PET-MAD. The channel's edges are HSE06's, with spin–orbit coupling. The code is our DFT code, but for the channel's lattice and spin–orbit shift and the permittivity, which are VASP's. The interfaces are abrupt, with no interlayer. A stack has a gap if r²SCAN gives it over 0.3 eV at its one k-point. The others are averaged in, and the barriers are unsound if they are the majority. The optical permittivity is from r²SCAN in VASP.", "check_against_measurements": {"summary": "Barriers for holes were compared with 18 photoemission values from three groups, mostly of simple oxides on GaN. A change of insulator within one group's values was 0.63 eV off, against 1.03 eV for predicting no change, but among the metal oxides alone it was hardly better than predicting no change. Barriers for electrons failed the same check (1.6 eV off, no better than no change), and oxynitrides, the interface's own dipole and the other properties are unchecked.", "properties": {"barrier for holes": {"bar": "missed, with an error in a change of 0.63 eV, where 0.5 was allowed and predicting no change gives 1.03", "least_change_taken_as_resolved": "0.65 eV"}}, "failed": {"barrier for electrons": "an error in a change of 1.63 eV, against a bar of 0.50 and 1.60 for predicting no change"}}, "known_limit": "Against 12 measured cases on GaN and SiC, ten of this method's conduction edges were within about 0.8 eV, as often high as low. MgO's was about 3 eV too low, and that of an oxide of Al and Ti 1.5 eV too high. So a change in the barrier for electrons between insulators was no better than predicting none. Where our DFT code holds a lanthanide's 4f shell in the core, it uses pslibrary's PAW files with an added f projector. That projector was set by agreement with VASP, so a repeat in VASP isn't wholly independent.", "caveats": ["The learned potential treated Tb as Y. DFT has Tb with its 4f shell in the core, so the edges leave out any 4f levels.", "By our own rule, a cell is partly crystallised if its cations' strongest Bragg peak is over half a perfect crystal's. Glassy ones have 0.15 to 0.4 of it, and some lie between.", "The hybrid's gaps of these glasses can miss those of real films by about 2 eV either way. Silica's is 9.9 eV against a measured 8.9 (Afanas'ev and Stesmans, 2000), and MgO's barriers on GaN are 2.3 eV for holes and 0.1 for electrons, against a measured 1.2 and 2.8 (Supardan and colleagues, 2019)."], "against_photoemission": "This very pair wasn't compared. In the check's ZrO₂ on GaN, the insulator's conduction edge over the channel's valence edge is 0.32 eV below one group's measured value, and the barrier for holes is 0.75 eV above one group's measured value. Nitrogen moves the valence edge, and this design may miss by another amount.", "percent_of_stacks_with_a_gap": 100.0, "channel_gap_ev": 3.154, "values": {"electron_barrier_ev": 0.927, "hole_barrier_ev": -0.052, "insulator_gap_ev": 4.029, "density_g_cm3": 6.15, "optical_permittivity": 5.237}, "standard_errors_of_sampling": {"electron_barrier_ev": 0.106, "hole_barrier_ev": 0.104, "insulator_gap_ev": 0.08, "density_g_cm3": 0.049, "optical_permittivity": 0.047}, "partly_crystallised_but_counted_with_the_rest": {"stacks": "1 of 10", "cells_of_the_glass": "1 of 6"}, "definitions": "The barrier for holes is the channel's valence edge less the insulator's, and that for electrons is the insulator's conduction edge less the channel's. By our own rule, the glass's valence edge passes over one filled level for every 20 anions, which in oxides usually puts it 0.2 to 0.7 eV under the highest, and with nitrogen can put it further. Its conduction edge passes over up to as many empty levels that are spread over fewer than ten atoms.", "run_times": ["r²SCAN and HSE06 on the channel's crystal in our DFT code (4 atoms): 11 s on 16 vCPUs (Intel Xeon).", "melt, quench and vibrations of the glass with PET-MAD, 6 runs (104 atoms): 950 to 2,452 s each on 4 vCPUs (AMD EPYC, Intel Xeon).", "r²SCAN relaxation of the glass in our DFT code, 6 runs (104 atoms): 318 to 1,176 s each on 16 vCPUs (Intel Xeon).", "levels of the glass in our DFT code, once with HSE06 and twice with dielectric-dependent PBE0, 6 runs (104 atoms): 382 to 788 s each on 16 vCPUs (Intel Xeon).", "melt and quench of the insulator on the channel with PET-MAD, 10 runs (280 atoms): 781 to 2,419 s each on 16 vCPUs (AMD EPYC, Intel Xeon).", "r²SCAN relaxation of the stack in our DFT code, 10 runs (370 atoms): 454 to 1,360 s each on 16 vCPUs (Intel Xeon)."]}